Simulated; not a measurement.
{"formula": "Zn4B6O13", "space_group": "I-43m", "property": "point defect", "of": {"defect": "Li on Zn's site"}, "method": {"name": "DD-RSH-CAM supercell at one k-point, with the atoms held where r²SCAN left them after a search in PBEsol, and corrected for its size", "program": "VASP 6.6.1, with our DFT code for the band gap and the permittivities, and pydefect 0.10.1 for the correction", "known_error": "Four deep acceptors' levels were 0.4 to 1.2 eV deeper than measured."}, "notes": ["Charges from +1 to −1 were calculated, in a supercell of 92 atoms whose images lie 10.6 Å apart. There, at one mean-value k-point, away from Γ, VASP relaxed ten defect structures with PBEsol, and then, with r²SCAN, the best at each charge that the defect held. A relaxation stops, often at its first step in the second functional, once it is predicted to gain under 4 meV more in the first or 8 meV in the second, and that gain is counted. One that runs out of steps may have up to 50 meV left. The size correction (after Kumagai and Oba) uses a static permittivity of 7.3.", "Only the nearest neighbours are listed, so longer bonds may be left out.", "In our tests on nine oxides of Zn, Cd or main-group metals, DD-RSH-CAM's gap was always wider than the measured one, by 0.7 eV on average. So this gap may be too wide, and levels may lie nearer one edge or both than is given.", "The remaining notes are on the crystal's structure and ground state.", "The gap in r²SCAN is typically 20 to 30% too narrow, by our tests."], "caution": "Some of these results are doubtful; see the notes after them.", "structure": {"cell": {"a": 7.462}, "sites": [["Zn", "8c", 0.1527, 0.1527, 0.1527], ["B", "12d", 0.25, 0.5, 0], ["O", "2a", 0, 0, 0], ["O", "24g", 0.14, 0.14, 0.4151]], "relaxed_in": "r²SCAN", "starting_structure": "a measured one from the Crystallography Open Database"}, "values": {"host_band_gap_eV": 7.58, "stable_charges": [0, -1], "further_charges_may_be_stable": true, "transition_levels": [{"charges": "0/-1", "above_valence_band_eV": 2.4, "below_conduction_band_eV": 5.18}]}, "ground_state": {"method": "r²SCAN", "program": "our DFT code", "energy_above_hull_meV_per_atom": 0, "magnetic_order": "none"}, "notes_on_the_results": {"notes": ["VASP then ran DD-RSH-CAM on three of the defect's structures and on the perfect cell, with the atoms held. Those are the states that were stable in r²SCAN or might become so, and the hybrid hasn't tested any other charge. The valence-band top is the perfect cell's highest level, moved by r²SCAN's step from its k-point to the true top, and the gap of 7.6 eV is DD-RSH-CAM's by our DFT code. DD-RSH-CAM's share of exact exchange falls from 100% at short range to 32% at long range, which is the inverse of the crystal's electronic permittivity, and is half way between at 0.3 Å.", "As the Fermi level rises through the gap, the defect's charge goes from 0 to −1. (0/−1) lies 2.40 eV above the valence-band top and 5.18 eV below the conduction-band bottom. No positive state was found to be stable in the gap (but no starting structure put a second hole into the first one's distortion).", "Counting from the valence-band top, the study from r²SCAN's energies, in HSE06's gap of 5.5 eV, has (0/−1) at 1.60 eV. That puts (0/−1) 3.87 eV below HSE06's conduction-band bottom. That study's energy at a charge of 0 isn't plain r²SCAN's, whose self-interaction tends to spread a carrier. The trapped hole's energy is taken from its orbital, as calculated in the same structure without that carrier.", "At a charge of −1, it has 4 O at 1.92 to 2.09 Å, where Zn had 4 O at 1.97 Å. At a charge of 0, with one unpaired electron and 77% of the atoms' spin on one O, it has 4 O at 1.92 to 2.11 Å, where Zn had 4 O at 1.97 Å.", "At a charge of 0, DD-RSH-CAM leaves a force of 1.1 eV/Å, net of any in the perfect cell, on an atom, so that state might gain up to some tenths of an eV by relaxing. With self-interaction taken out, the study in r²SCAN traps a hole 1.60 eV from the valence-band top, at a charge of 0. Methods can differ by half an eV or more on such a carrier, even on one structure.", "At a charge of +1, r²SCAN's own state would be stable. It is left out, since this method can't put a further hole's energy on the same footing as the trapped first one's, so the defect may well turn positive."]}, "run_times": {"this_property": ["Our DFT code, r²SCAN DFPT permittivity and Born charges with their ground state (23 atoms, 4×4×4 k-mesh, further k-points of its own for the field's response): 8 s on 16 vCPUs (AMD EPYC).", "Our DFT code, RPA@r²SCAN dielectric matrix at one q-point with its ground state (23 atoms, 2×2×2 k-mesh, 867 empty bands, 150 eV screening cutoff): 25 s on 16 vCPUs (Intel Xeon).", "Our DFT code, DD-RSH-CAM single point (23 atoms, 3×3×3 k-mesh): 27 s on 16 vCPUs (Intel Xeon).", "Our DFT code, DD-RSH-CAM's screened stand-in single point with band energies (23 atoms, 3×3×3 k-mesh, bands at 1 k-point): 31 s on 16 vCPUs (Intel Xeon).", "Our DFT code, r²SCAN single point (23 atoms, 4×4×4 k-mesh): 10 s on 4 vCPUs (AMD EPYC).", "Our DFT code, HSE06 single point with band energies (23 atoms, 3×3×3 k-mesh, bands at 1 k-point): 18 s on 16 vCPUs (AMD EPYC).", "Our DFT code, r²SCAN single point with band energies (23 atoms, 5×5×5 k-mesh, bands at 4 k-points): 12 s on 4 vCPUs (AMD EPYC).", "Our DFT code, r²SCAN DFPT Γ-point phonons, permittivity and Born charges with their ground state (23 atoms, 4×4×4 k-mesh, further k-points of its own for the field's response): 81 s on 4 vCPUs (AMD EPYC 9R45).", "pydefect, finite-size charge corrections, 17 runs: 2 to 5 s each on 4 vCPUs (AMD EPYC), summing to 49 s.", "Its runs, timed or not, include those on the perfect crystal, and the semilocal search for the defect's structures."]}}